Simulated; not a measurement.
{"formula": "CdIn4As4Se", "space_group": "R3m", "property": "point defect", "of": {"defect": "In vacancy", "site": ["In", "3a", 0, 0, 0.5978]}, "method": {"name": "HSE06 supercell at one k-point, with the atoms held where r²SCAN+rVV10 left them after a search in PBEsol, and corrected for its size", "program": "VASP 6.6.1, with our DFT code for the band gap and the permittivities, and pydefect 0.10.1 for the correction", "known_error": "This sort of defect wasn't checked systematically, but donors' levels deeper than 0.1 eV were 0.3 eV from measured ones on average, and anion vacancies' 0.5 eV; it binds localised holes less deeply than our study in r²SCAN, by up to 2 eV in the widest gaps."}, "notes": ["At a charge of −1 or above, the vacancy's holes can bond the anions around it in many ways. So further starting structures brought those anions together, or moved one towards the empty site. The most promising new structures, if any, were also relaxed in r²SCAN+rVV10, and count where it finds them clearly lower. A still lower one isn't ruled out."], "caution": "Some of these results are doubtful; see the notes after them.", "structure": {"cell": {"a": 4.299, "c": 52.852}, "sites": [["Cd", "3a", 0, 0, 0], ["In", "3a", 0, 0, 0.1983], ["In", "3a", 0, 0, 0.3986], ["In", "3a", 0, 0, 0.5978], ["In", "3a", 0, 0, 0.7984], ["As", "3a", 0, 0, 0.049], ["As", "3a", 0, 0, 0.2484], ["As", "3a", 0, 0, 0.4488], ["As", "3a", 0, 0, 0.8486], ["Se", "3a", 0, 0, 0.6474]], "relaxed_in": "r²SCAN+rVV10", "starting_structure": "a calculated one, made by putting other elements into a structure from the Materials Project or the Crystallography Open Database and relaxing it with the learned potential PET-OMat"}, "values": {"host_band_gap_eV": 0.43}, "ground_state": {"method": "r²SCAN+rVV10", "program": "our DFT code", "energy_above_hull_meV_per_atom": 8, "magnetic_order": "none"}, "notes_on_the_results": {"notes": ["Charges from +1 to −3 were calculated, in a supercell of 70 atoms whose images lie 11.4 Å apart. There, at one mean-value k-point, away from Γ, VASP relaxed 24 defect structures with PBEsol, and then, with r²SCAN+rVV10, the best at each charge that the defect held. A relaxation stops, often at its first step in the second functional, once it is predicted to gain under 4 meV more in the first or 8 meV in the second, and that gain is counted. One that runs out of steps may have up to 50 meV left. The size correction (after Kumagai and Oba) uses a static permittivity of 12.9 to 13.0 by axis, from our DFT code's perturbation theory with r²SCAN. That functional gives this crystal a direct gap of only 0.16 eV, so the permittivity is a rough one, from a coarse k-mesh that avoids the points of high symmetry. Of three sites it is on the one that is lowest at a charge of −3, by 0.28 and 1.19 eV in PBEsol. Its other charges were started only there, and on another site its levels may differ. Of the four sites that In has, only three were calculated.", "VASP then ran HSE06 on four of the defect's structures and on the perfect cell, with the atoms held. Those are the states that were stable in r²SCAN or might become so, and the hybrid hasn't tested any other charge. The valence-band top is the perfect cell's highest level, moved by r²SCAN's step from its k-point to the true top, and the gap of 0.4 eV is HSE06's by our DFT code.", "As the Fermi level rises through the gap, the defect's charge seems to go from +1 to −2. (+1/−2) isn't settled: at a charge of −1, a further hole may well be held like the one before it, but this method can't show by how much. The charge of +1 may not be stable at all, since the state at a charge of −1 may lie lower.", "Counting from the valence-band top, the study from r²SCAN+rVV10's energies, in the same gap, has (+1/−1) not settled; (−1/−2) not settled. That study's energy at a charge of −2 isn't plain r²SCAN's, whose self-interaction tends to spread a carrier. The trapped hole's energy is taken from its orbital, as calculated in the same structure without that carrier. Not all of that study's levels are settled.", "At a charge of −2, with one unpaired electron and 43% of the atoms' spin on one As, its 3 nearest As (at first 2.62 Å away) move by 0.2 to 0.4 Å inwards, and its nearest Se (at first 2.62 Å away) moves about 0.3 Å inwards. At a charge of +1, one As atom nearby moves 2.5 Å, into the empty site, and then has 1 Se at 2.47 Å and 2 As at 2.49 to 2.52 Å.", "With self-interaction taken out, the study in r²SCAN traps a hole 0.67 eV from the valence-band top, at a charge of −2. Methods can differ by half an eV or more on such a carrier, even on one structure.", "These further numbers aren't settled. By HSE06's own states, at +1, −2 and −3, (+1/−2) lies 0.11 eV below the conduction-band bottom.", "At a charge of +1 it has in effect become As on In's site beside a vacancy of As. No barrier to that change was calculated, so a plain vacancy may persist, with other levels. Only the nearest neighbours are listed, so longer bonds may be left out.", "The remaining notes are on the crystal's structure and ground state.", "In r²SCAN+rVV10, a gap as narrow as this crystal's is often half the real one, or less."]}, "run_times": {"this_property": ["Our DFT code, r²SCAN single point, 2 runs (10 atoms): 9 s (49 k-points) and 22 s (169 k-points) on 4 vCPUs (AMD EPYC).", "Our DFT code, r²SCAN single point with band energies, 3 runs (10 atoms, 100 k-points): from 14 s (bands at 8 k-points) to 24 s (bands at 55 k-points) on 4 vCPUs (AMD EPYC), summing to 55 s.", "Our DFT code, HSE06 single point (10 atoms, 64 k-points): 96 s on 16 vCPUs (Intel Xeon).", "Our DFT code, HSE06 single point with band energies (10 atoms, 64 k-points, bands at 3 k-points): 1.9 min on 16 vCPUs (Intel Xeon 6975P-C).", "Our DFT code, r²SCAN single point with band energies (10 atoms, 100 k-points, bands at 4 k-points): 31 s on 4 vCPUs (Intel Xeon Platinum 8124M).", "Our DFT code, r²SCAN DFPT permittivity and Born charges with their ground state (10 atoms, 25 k-points): 6.9 min on 4 vCPUs (AMD EPYC).", "Our DFT code, r²SCAN DFPT Γ-point phonons with their ground state (10 atoms, 25 k-points): 43 min on 4 vCPUs (Intel Xeon Platinum 8488C).", "pydefect, finite-size charge corrections, 39 runs: 1 to 6 s each on 4 vCPUs, summing to 1.7 min.", "Its runs, timed or not, include those on the perfect crystal, and the semilocal search for the defect's structures."]}}